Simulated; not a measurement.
{"formula": "Zr4Ti2Zn3C3", "space_group": "C2/c", "property": "electric field gradients and quadrupole couplings", "method": {"name": "r²SCAN", "program": "dft", "known_error": "In our tests on 74 crystals, 83 quadrupole couplings of various elements lay typically 10% from the measured ones, and within 25% four times in five, though small ones can be far off."}, "notes": ["The gradients are for atoms at rest. Vzz is the tensor's principal value of largest size. A coupling is the size of eQVzz/h, for the isotope's tabulated quadrupole moment Q (Stone, IAEA, INDC(NDS)-0833, 2021). A site's number counts its element's sites in the structure's order."], "caution": "Some of these results are doubtful; see the notes after them.", "structure": {"cell": {"a": 9.719, "b": 5.609, "c": 14.137, "beta": 103.49}, "sites": [["Zr", "8f", 0.1167, 0.079, 0.0969], ["Zr", "8f", 0.2147, 0.0854, 0.4029], ["Ti", "8f", 0.0599, 0.4146, 0.9244], ["Zn", "4e", 0, 0.848, 0.25], ["Zn", "8f", 0.1321, 0.4518, 0.2501], ["C", "4c", 0.25, 0.25, 0], ["C", "8f", 0.0815, 0.2556, 0.5]], "relaxed_in": "r²SCAN", "starting_structure": "a calculated one from the Open Quantum Materials Database"}, "values": {"sites": {"Zr1": {"Vzz_1e21_V_per_m2": 3.75, "asymmetry": 0.08, "isotope": "91Zr", "quadrupole_coupling_size_MHz": 16.0, "highest_NQR_line_MHz": 4.79}, "Zr2": {"Vzz_1e21_V_per_m2": 3.69, "asymmetry": 0.13, "isotope": "91Zr", "quadrupole_coupling_size_MHz": 15.7, "highest_NQR_line_MHz": 4.7}, "Ti": {"Vzz_1e21_V_per_m2": -0.66, "asymmetry": 0.97, "isotope": "49Ti", "quadrupole_coupling_size_MHz": 3.94, "highest_NQR_line_MHz": 0.759}, "Zn1": {"Vzz_1e21_V_per_m2": -7.98, "asymmetry": 0.96, "Vzz_axis": "at 90° to its shortest bond (to Zn)", "isotope": "67Zn", "quadrupole_coupling_size_MHz": 23.5, "highest_NQR_line_MHz": 6.27}, "Zn2": {"Vzz_1e21_V_per_m2": -7.8, "asymmetry": 0.97, "Vzz_axis": "at 90° to its shortest bond (to Zn)", "isotope": "67Zn", "quadrupole_coupling_size_MHz": 23.0, "highest_NQR_line_MHz": 6.12}, "C1": {"Vzz_1e21_V_per_m2": -0.65, "asymmetry": 0.41}, "C2": {"Vzz_1e21_V_per_m2": 0.44, "asymmetry": 0.29}}}, "ground_state": {"method": "r²SCAN", "program": "dft", "energy_above_hull_meV_per_atom": 76, "magnetic_order": "none"}, "notes_on_the_results": {"notes": ["At Zr1, Zr2, Ti, C1 and C2, a coarser mesh of k-points may change the gradient by up to a quarter, or by 0.04 × 10²¹ V/m² where it is small.", "Where the asymmetry is near 1, Vzz's sign and axis say little."]}, "run_times": {"this_property": ["r²SCAN single point with electric field gradients, 2 runs (24 atoms): 32 s (243 k-points) and 88 s (576 k-points) on 16 vCPUs (Intel Xeon)."]}}